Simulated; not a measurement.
{"formula": "KGdMgSe3", "space_group": "Cmcm", "property": "orbital make-up of the electronic states", "method": {"name": "r²SCAN+rVV10, with Löwdin's projections of the states", "program": "our DFT code", "known_error": "In our tests on 61 crystals, our DFT code and VASP agreed within 0.05 eV on a centre and 1 point on a share nine times in ten, but another choice of orbitals often changes a share by 10 to 60% of itself, and typically moves a centre by 0.1 eV, or by 0.3 for an early metal's d and 0.7 for a metal's p."}, "notes": ["Our DFT code projects the states on free atoms' orbitals, made orthogonal by Löwdin's method, and our own script averages over energy, so counts and shares are approximate.", "A shell's centre is the mean energy of the middle 80% of its filled states, over all its element's atoms, and its marks are the means around their 10% and 90% points. Its count includes its share of the bonds, so a formally empty shell has one too.", "r²SCAN puts Gd's filled 4f states about 3 eV too high, and its empty ones too low.", "Energies are from the valence-band top, and states are counted down to −12 eV, or −17 for K 3p, Gd 5d and Se 4p. A shell may have gaps between its marks, so its centre is a mean and needn't be a level. Weight in a distant band can pull a mark far out, and the centre too.", "The shares of the highest filled and the lowest empty state are means over any states that are degenerate with them. Those within 0.3 eV can differ, since a flatter band nearby can outweigh that state.", "The rest of the states lies in shells that aren't named, such as most elements' outer s, or in no orbital, as between the atoms. Most metals' empty p shells aren't projected on, so their neighbours' counts and shares take in part of that weight.", "The d shell of Gd is wide enough to take in part of the neighbours' states, so its weight in the filled states can be too high.", "These states are calculated without spin–orbit coupling, which would split Gd 4f and Se 4p.", "The remaining notes are on the crystal's structure and ground state.", "The gap in r²SCAN+rVV10 is typically 20 to 30% too narrow, by our tests.", "r²SCAN+rVV10 can choose the wrong magnetic order, or give one to a crystal that really has none."], "structure": {"cell": {"a": 4.232, "b": 14.442, "c": 11.182}, "sites": [["K", "4c", 0, 0.2555, 0.25], ["Gd", "4a", 0, 0, 0], ["Mg", "4c", 0, 0.5365, 0.25], ["Se", "4c", 0, 0.9335, 0.25], ["Se", "8f", 0, 0.3707, 0.5597]], "relaxed_in": "r²SCAN+rVV10", "starting_structure": "a calculated one from the Alexandria database"}, "values": {"filled_shells": {"K 3p": {"electrons_per_atom": 6.0, "centre_eV": -13.12, "lower_mark_eV": -13.2, "upper_mark_eV": -13.0}, "Gd 5d": {"electrons_per_atom": 1.9, "centre_eV": null, "lower_mark_eV": null, "upper_mark_eV": -1.0}, "Gd 4f": {"electrons_per_atom": 7.1, "centre_eV": -4.28, "lower_mark_eV": -4.3, "upper_mark_eV": -4.2}, "Se 4p": {"electrons_per_atom": 5.0, "centre_eV": -1.5, "lower_mark_eV": -2.9, "upper_mark_eV": -0.4}}, "shares_within_0.3_eV_of_the_valence_band_top_percent": {"Se 4p": 93, "Gd 4f": 2, "Gd 5d": 1, "the rest": 3}, "shares_within_0.3_eV_of_the_conduction_band_bottom_percent": {"Gd 4f": 93, "Gd 5d": 4, "Se 4p": 1, "the rest": 2}, "shares_of_the_highest_filled_state_percent": {"Se 4p": 94, "Gd 4f": 4, "the rest": 2}, "shares_of_the_lowest_empty_state_percent": {"Gd 4f": 81, "Gd 5d": 13, "Se 4p": 2, "the rest": 5}}, "ground_state": {"method": "r²SCAN+rVV10", "program": "our DFT code", "energy_above_hull_meV_per_atom": 67, "magnetic_order": "antiferromagnetic"}, "notes_on_the_results": {"notes": ["Part of Gd 5d lies far down, among the s bands, which pull its lower mark down to −10.8 eV, and can pull its centre too, which comes out at −2.69 eV, so neither is given as a value.", "The highest energy at which K 3p holds most of the states is −13.03 eV, and the next band begins 0.60 eV above that."]}, "run_times": {"this_property": ["Our DFT code, r²SCAN+rVV10 single point with density of states (24 atoms, 36 k-points, 280-point k-mesh for the density of states, spin-polarised): 4.1 min on 16 vCPUs (Intel Xeon)."]}}